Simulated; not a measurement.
{"formula": "RbTeS3", "space_group": "P-1", "property": "refractive index and optical absorption", "method": {"name": "r²SCAN+rVV10 by independent particles, moved to HSE06's gap, without excitons, local fields, phonons or spin–orbit coupling", "program": "dft", "known_error": "In our tests on 54 crystals with direct gaps over 1.2 eV, it missed the refractive index measured below the gap by 3% on average, while Abbe numbers were about a quarter too high, and absorption near the edge was often only half the measured."}, "notes": ["If p, d or f levels of Te form a band edge, spin–orbit coupling mixes them, which can brighten a weak or forbidden transition, though not one that parity forbids, and can shrink the spread between polarisations.", "The onsets share the error of HSE06's gap. In our tests on 150 semiconductors to which it gave 1 to 4 eV, HSE06 missed the measured gap by 0.3 eV on average, and was up to about 1 eV too narrow in ionic ones.", "Coordinates of k are in the reciprocal axes of the conventional cell.", "The remaining notes are on the crystal's structure and ground state.", "The gap in r²SCAN+rVV10 is typically 20 to 30% too narrow, by our tests."], "caution": "The crystal's structure or ground state is in some doubt; see the notes after the results.", "structure": {"cell": {"a": 6.636, "b": 6.312, "c": 8.403, "alpha": 69.32, "beta": 69.66, "gamma": 65.97}, "sites": [["Rb", "2i", 0.0111, 0.3089, 0.3464], ["Te", "2i", 0.2988, -0.0115, 0.8771], ["S", "2i", 0.0654, 0.8472, 0.2037], ["S", "2i", 0.3228, 0.3174, 0.9247], ["S", "2i", 0.4944, 0.139, 0.5434]], "relaxed_in": "r²SCAN+rVV10", "starting_structure": "a calculated one from the Alexandria database"}, "values": {"refractive_index_at_long_wavelengths": 2.51, "electronic_permittivity": 6.32, "refractive_index_at_589_nm": 2.81, "refractive_index_at_589_nm_by_polarisation": {"at 22° from b": 2.3, "at 23° from a": 2.92, "at 45° from c": 3.15}, "birefringence_at_long_wavelengths": 0.559, "birefringence_at_589_nm": 0.85, "abbe_number": null, "onset_of_direct_absorption_at_1_per_μm_eV": 2.5, "onset_above_band_gap_eV": 0.29, "onset_of_direct_absorption_at_10_per_μm_eV": 2.88, "direct_absorption_at_589_nm_per_μm": 0, "efficiency_of_an_ideal_solar_cell_0.5_μm_thick_by_direct_absorption_percent": 14.0}, "ground_state": {"method": "r²SCAN+rVV10", "program": "dft", "energy_above_hull_meV_per_atom": 6, "magnetic_order": "none"}, "notes_on_the_results": {"notes": ["Every transition is moved up by 0.63 eV, which makes the least direct gap 2.24 eV, as in HSE06. The band gap in HSE06 is 2.20 eV, and without phonons nothing is absorbed between the two.", "The transition across r²SCAN+rVV10's least direct gap, at a point near k = (0.52, 0.52, 0.13), is weak: its Kane energy 2|p|²/m is 0.24 eV, as a mean over polarisations. The first transition at that point whose mean Kane energy is 1 eV or more lies 1.47 eV higher.", "Some polarisation reaches 1 per μm at 2.24 eV, and at 2.81 eV all of them do, a spread of 0.57 eV. The first polarisation lies at 57° from a and the last at 24° from b, 82° apart.", "Up to 9 eV, the mean ε₂, smoothed by 0.1 eV, has peaks of 9.4 at 4.1 eV and 6.2 at 8.0 eV.", "The mean index rises by 0.3462 from 656 to 486 nm, for an Abbe number of 5.2, which doesn't count, since the crystal absorbs at or near those wavelengths.", "Sunlight (AM1.5G) offers 10.6 mA/cm² above the band gap of 2.20 eV, of which a film 500 nm thick on a mirror, with no reflection at its front, absorbs 8.0. With only the radiative loss of a perfect absorber with that gap, a film's efficiency would be 14.0%.", "The remaining notes are on the crystal's structure and ground state.", "The crystal lies 6 meV per atom above another structure of this formula, one built by analogy in space group P2_1/c."]}, "run_times": {"this_property": ["HSE06 single point with band energies (10 atoms, 48 k-points, bands at 8 k-points): 31 s on 16 vCPUs (Intel Xeon 6975P-C).", "r²SCAN+rVV10 single point with independent-particle optics (10 atoms, 60 k-points, 95 bands, k·p interpolation between the k-points): 60 s on 4 vCPUs (AMD EPYC).", "r²SCAN+rVV10 single point with independent-particle optics (10 atoms, 60 k-points, 1 k-point for the optics, 20 empty bands): 35 s on 4 vCPUs (AMD EPYC).", "Together these used 15 vCPU-minutes."]}}